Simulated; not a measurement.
{"formula": "Eu2SeI2", "space_group": "R-3m", "property": "band gap", "method": {"name": "HSE06, without phonons or spin–orbit coupling", "program": "our DFT code", "known_error": "In our tests on three rock-salt chalcogenides of divalent europium, HSE06's gap was 1 to 1.5 eV narrower than the measured one, and we have no test on its other compounds."}, "notes": ["The least direct gap is taken within one spin.", "With divalent europium this gap depends on the code: VASP's is usually about 0.3 eV narrower than our DFT code's.", "Spin–orbit coupling, which is left out, may narrow this gap.", "In our tests on 207 iodides, it took 0.2 eV off the gap in the median, and up to 0.5.", "HSE06 with spin–orbit coupling isn't set up here for magnets.", "Coordinates of k are in the reciprocal axes of the conventional cell.", "The remaining notes are on the crystal's structure and ground state.", "r²SCAN can make the volume of a compound of divalent Eu 5% too small.", "r²SCAN puts europium's filled 4f states too high, so the real gap may be much wider than r²SCAN's.", "r²SCAN+rVV10 can choose the wrong magnetic order, or give one to a crystal that really has none."], "caution": "The crystal's structure or ground state is in some doubt; see the notes after the results.", "values": {"band_gap_eV": 1.76, "gap_type": "indirect", "valence_top_at": "Γ", "conduction_bottom_at": "zone-boundary point k = (0.5, 0, 0.5)", "least_direct_gap_eV": 1.97, "least_direct_gap_at": "zone-boundary point k = (0.5, 0, 0.5)", "band_gap_with_spin_orbit_eV": null}, "structure": {"cell": {"a": 4.446, "c": 31.926}, "sites": [["Eu", "6c", 0, 0, 0.3869], ["Se", "3a", 0, 0, 0], ["I", "6c", 0, 0, 0.2197]], "relaxed_in": "r²SCAN+rVV10", "starting_structure": "a calculated one from the Alexandria database"}, "ground_state": {"method": "r²SCAN+rVV10", "program": "our DFT code", "energy_above_hull_meV_per_atom": 23, "band_gap_eV": 0.18, "band_gap_with_spin_orbit_eV": 0.0, "magnetic_order": "ferromagnetic", "kind_of_order_is_decided_in_this_method": false}, "notes_on_the_results": {"notes": ["Both edges belong to the majority spin.", "The remaining notes are on the crystal's structure and ground state.", "The magnetic order is undecided, since the lowest states are too close to rank with confidence."]}, "run_times": {"this_property": ["Our DFT code, HSE06 single point with band energies (5 atoms, 49 k-points, bands at 3 k-points, spin-polarised): 16 s on 16 vCPUs (AMD EPYC)."]}}